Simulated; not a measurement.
{"defect": "a vacancy of O", "passivant": "2 F", "place": "1.0 Å into the amorphous Al₂O₃ from interface 1, the upper As-terminated (001) face of In₀.₅Ga₀.₅As under Al₂O₃", "stack": "Al₂O₃ on As-terminated In₀.₅Ga₀.₅As(001)", "series": ["the passivants of one O vacancy (at O246, a vacancy of O) in a stack of Al₂O₃ on As-terminated In₀.₅Ga₀.₅As(001), by the passivant"], "model": "The clean cell has 247 atoms and is 11.8 × 11.7 Å in the plane. It repeats 20 Å of In₀.₅Ga₀.₅As and 12 Å of amorphous Al₂O₃, with no vacuum. The cell is a periodic stack of 20 Å of In₀.₅Ga₀.₅As(001), at its own r²SCAN lattice in the plane, and 12 Å of amorphous Al₂O₃, of about 3.2 g/cm³. The alloy is ordered, with In and Ga in alternate planes that are normal to the interface. The channel's two faces have 13 As–Al and 4 As–H bonds, and 4 As–As between their own atoms. The film has just enough oxygen to close every shell. The learned potentials NEP89 and PET-MAD melted the film and cooled it over about 110 ps, with restraints that kept the faces' chosen bonds, the layers and a small dipole, and kept it from crystallising. It was chosen from several such quenches for a clean gap and a weak field in the channel, in r²SCAN. r²SCAN made and undid 12 defects in it, to let it settle, and relaxed its atoms and its period. A real interface has many local structures, and this is only one model. Its faces' As was allowed to bond to the film's metal but not to O, which sets a large dipole. Seven As atoms there are threefold. In HSE06 the film's bands, and probably its defects' levels with them, lie 1.7 eV lower against the channel than on a cation-terminated (001) face, and the barrier for electrons is 1.1 eV in place of 2.8. Measured barriers are nearer the latter.", "method": "Plane-wave PAW DFT in our DFT code, with waves that fade out about a cutoff of 510 eV and end at 561, the one k-point (¼, ¼, ¼) and 0.01 eV of Gaussian smearing. The meta-GGA r²SCAN and the screened hybrid HSE06 each relaxed all the atoms, at a fixed lattice. The learned potential PET-MAD, which knows no charge, relaxed 112 starts of the bare defect and 60 with the passivant, and proposed their forms. Rough neutral single points, and then the relaxed states' orbitals, suggested which charges could be stable with the Fermi level between about -1.6 and 1.4 eV on HSE06's scale below. No charge past ±4 was tried, nor past ±2 in a cell that differs from the clean one only by an O atom or an added H. r²SCAN relaxed the likeliest forms, and any that were built by rule, with the charge +2, +1 or 0 when bare and 0 with the passivant. In each charge that the bare defect or the passivated one held, it also relaxed any new form among the lowest two that another learned potential found from those forms and 32 or more distortions. For the bare and the passivated defect that search had two rounds, whose starts and forms are counted together, repeats included. The second had more and other distortions, and handed up to twice as many forms to r²SCAN. HSE06 relaxed the lowest of them, and further starts. Each charge's lowest state was then solved again with a free spin and a search for lower electronic states. A charge counts only if it stays at the defect, and its periodic images are removed by this study's own solution of Komsa and Pasquarello's model for layered dielectrics. The single points are only of the charges that HSE06 holds. So small a cell can't show a shallow level. A layer's band edges are calculated apart, in the same functional on a k-mesh, and lined up by the potential at its inner atoms. They are the bulk material's, and lack a thin layer's confinement, though a monolayer's are those of the lone sheet. A crystal's have r²SCAN's shift from spin–orbit coupling, which nothing else has, and a glass's lie in the tails of its bands. No energy has vibrations or temperature.", "known_errors": "Against 10 measured activation energies of H₂'s reaction with dangling bonds and of the H's loss, with zero-point terms, HSE06 was 0.35 eV off on average (16% of their size). That missed our marks, but beat predicting no change between like cases. The others' mean misses were: HISS 0.36 eV (17%), r²SCAN 0.39 eV (18%). At the Si and Ge of a channel, its barriers counted from H₂ in the gas were on average 0.33 eV too low (21%), and its energies to free an H atom 0.48 eV too high (18%). Some of the measured barriers count from H₂ dissolved in the oxide, which could move that first error by 0.1 eV (6%) either way. Those are all in Si, SiGe, SiC or SiO₂, and no other material's, passivant's or step's energy was checked. r²SCAN's anharmonic X–H stretches were on average 2.6% from 12 measured ones, some of them on free surfaces. That failed our check, as it did no better between like cases than predicting no change. Against 10 measured levels of dangling bonds at Si and SiC under SiO₂, HSE06 was 0.58 eV off on average (28% of the gap). That failed our check, as it did no better between like cases than predicting no change. On Si its +1/0 levels were on average 0.31 eV too low (28%), and its 0/−1 levels 0.13 eV too high (12%). On SiC those of a C adatom over a second-layer C, which may not be the measured centre, were 2.01 eV too high (62%). Against 46 measured levels of main-group defects in bulk crystals, placed in the middle of such stacks' channels, HSE06 gave a value for 43, and was 0.13 eV off on average (7% of the gap). That missed our marks, but beat predicting no change between like cases. Against 24 measured levels of transition metals placed likewise, HSE06 was 0.18 eV off on average (13% of the gap). That passed our check. Against 9 measured levels in insulators, which are less surely assigned, HSE06 gave a value for 7, and was 0.54 eV off on average (8% of the insulator's calculated gap), mostly too low. That missed our marks, but beat predicting no change between like cases. Against 36 measured valence offsets at insulators, HSE06 was 0.73 eV off on average (36% of their size), mostly too low. That missed our marks, but beat predicting no change between like cases. HSE06's isotropic hyperfine couplings were a median of 22% from 9 measured ones. That missed our marks, but beat predicting no change between like cases. This stack's HSE06 barrier for holes from In₀.₅Ga₀.₅As into amorphous Al₂O₃, as a mean over its interfaces, is 1.17 eV (44%) over one laboratory's measurement. This stack's HSE06 barrier for electrons from the valence edge of In₀.₅Ga₀.₅As into amorphous Al₂O₃, as a mean over its interfaces, is 1.76 eV (52%) under the median of 2 laboratories' measurements. A 4×4 k-mesh moved r²SCAN's formation energies of seven defects by up to 0.03 eV (about 1%) in a stack on Si that is 12 Å wide, and a Si vacancy's by 0.18 eV (about 5%) in one of 11 Å. The search for forms had one round unless the method says two, and it can miss a lower one, above all in a glass. After one round, a harder search put some charge over 0.1 eV lower in r²SCAN in 18 of 70 random defects, by 0.55 eV on average (19% of those formation energies) and up to 1.3. After two, a third round did so in 8 of 50 others, by 0.47 eV on average (23% of those formation energies) and up to 1.0. A state with fewer than two unpaired electrons had our DFT code's light search for lower electronic states, and its standard one lowered none of 180 such states. In 139 defects, VASP's r²SCAN levels on the same structures differed by 0.02 eV on average (0.8% of the first layer's HSE06 gap). In 73 cases drawn at random, a wider search from another seed found a passivated form over 0.1 eV lower in r²SCAN for 21, by up to 3.44 eV (74% of its binding energy). In 69 cases, VASP's r²SCAN binding energy on the same structures differed by 0.03 eV on average (0.5%).", "notes": ["The lone interstitial: In HSE06's charge −1 it brings the new bonds Al129–F248 and Al184–F248.", "Bare: In HSE06 these atoms have left their sites in the clean stack, by up to 2.2 Å: in charge 0, As103. The energies and levels of such a charge include that rearrangement.", "Bare: No vacancy was annealed. An ionic glass can close up around an ionised one, so charge +2 may reach lower forms, which would raise its levels. In two bulk cells of amorphous IGZO, anneals gained 0.5 to 0.9 eV, though much of that may have been the glass's own ageing.", "Bare: Other charges were tried only in r²SCAN, which gave none that HSE06 took up. This cell can't show a shallow level.", "Bare: The defect may have further levels in its own layer's wider gap, since a charge whose orbital lies in the bands of In₀.₅Ga₀.₅As can't be kept on it here.", "With the passivant: No other charge was run, as no form had an orbital at the defect that could take one in that range. This cell can't show a shallow level.", "With the passivant: The defect may have further levels in its own layer's wider gap, since a charge whose orbital lies in the bands of In₀.₅Ga₀.₅As can't be kept on it here."], "conventions": "Edges, levels and orbitals count from each functional's own valence edge of In₀.₅Ga₀.₅As, where that layer comes nearest to the bare defect, though a lone interstitial inside that layer counts from the edge at its own place. A built-in field makes that edge vary with depth, which moves any energy that changes the charge. A binding energy is what it takes to remove the passivant, and a reaction energy is negative where passivation gives energy off. An energy at an edge or at mid-gap has the Fermi level there in In₀.₅Ga₀.₅As, and each defect in its lowest held charge. Atoms keep their numbers in the clean stack, added ones follow those, and z runs across the layers. Each near atom is at its periodic image nearest the defect, so a bond may cross the cell's edge. An IAO charge is an atom's charge in our DFT code's intrinsic atomic orbitals.", "band_edges_eV": {"HSE06": {"In₀.₅Ga₀.₅As": {"valence": 0.0, "conduction": 0.52}, "amorphous Al₂O₃": {"valence": -4.03, "conduction": 1.41}}, "HISS": {"In₀.₅Ga₀.₅As": {"valence": 0.0, "conduction": 0.84}, "amorphous Al₂O₃": {"valence": -4.64, "conduction": 1.87}}, "TASK": {"In₀.₅Ga₀.₅As": {"valence": 0.0, "conduction": 0.83}, "amorphous Al₂O₃": {"valence": -3.74, "conduction": 2.38}}, "r²SCAN": {"In₀.₅Ga₀.₅As": {"valence": 0.0, "conduction": 0.19}, "amorphous Al₂O₃": {"valence": -3.37, "conduction": 1.0}}, "G₀W₀ from HSE06, in the bulk crystal, on HSE06's scale, with no like correction to the defect's levels": {"known_error": "G₀W₀'s edges aren't shown to be better than the hybrids'. It has no vertex terms or vibrations, its gap of Si is 1.41 eV, or 26% over the 1.12 measured at room temperature, and a start from r²SCAN made seven crystals' gaps 6 to 15% narrower.", "In₀.₅Ga₀.₅As": {"valence": -0.53, "conduction": 0.14}}}, "binding_energy_eV": {"against 2 free F atoms": {"with both in charge 0": {"HSE06": 10.85, "HISS": 11.19, "r²SCAN": 11.45}, "at the valence edge": {"HSE06": 10.85, "HISS": 11.19, "r²SCAN": 11.45}, "at mid-gap": {"HSE06": 10.85, "HISS": 11.19, "r²SCAN": 11.45}, "at the conduction edge": {"HSE06": 10.85, "HISS": 11.19, "r²SCAN": 11.45}}, "against 2 separate atoms of interstitial F, as found at one place 4.9 Å into the amorphous Al₂O₃": {"at the valence edge, where HSE06 gives that the charge −1": {"HSE06": 2.74, "r²SCAN": 2.22}, "at mid-gap, where HSE06 gives that the charge −1": {"HSE06": 2.22, "r²SCAN": 2.03}, "at the conduction edge, where HSE06 gives that the charge −1": {"HSE06": 1.7, "r²SCAN": 1.83}}}, "reaction_energy_at_mid-gap_eV": {"exchanging atoms with F₂ molecules": {"HSE06": -9.3, "HISS": -9.89, "r²SCAN": -9.74}, "from 2 HF, giving off H₂": {"HSE06": -3.49, "HISS": -3.81, "r²SCAN": -4.1}}, "effect on the gap of In₀.₅Ga₀.₅As": {"bare, it is neutral across the gap; with the passivant, it is neutral across the gap": ["HSE06", "HISS", "r²SCAN"]}, "lowest_held_charges_as_the_Fermi_level_rises_through_that_gap": {"bare": {"HSE06": ["0"], "HISS": ["0"], "TASK": ["0"], "r²SCAN": ["0"]}, "passivated": {"HSE06": ["0"], "HISS": ["0"], "r²SCAN": ["0"]}}, "charge_transition_levels_eV": {"bare": "No deep level was found.", "passivated": "No deep level was found."}, "agreement_of_the_functionals": {"spread_of_the_binding_energy_at_mid-gap": "0.60 eV, or 6% of HSE06's binding energy", "all_give_the_reaction_with_the_elements_one_sign": true, "all_give_one_effect_on_the_gap": true}, "bare_at_mid-gap_in_HSE06": [{"charge": "0", "net_spin_moment_mu_B": 0, "atoms": [{"atom": "Al180", "bonds_angstrom": {"O151": 1.786, "O128": 1.789, "O154": 1.843, "As103": 2.432}, "bond_angles_degrees": [93.4, 107.8, 108.1, 111.7, 114.8, 118.3], "iao_charge": 1.15, "iao_charge_in_the_clean_stack": 1.36}, {"atom": "Al114", "bonds_angstrom": {"O191": 1.704, "O132": 1.846, "As103": 2.434, "As102": 2.517}, "bond_angles_degrees": [103.4, 104.7, 106.4, 107.5, 110.7, 123.2], "iao_charge": 0.93, "iao_charge_in_the_clean_stack": 1.11}, {"atom": "Al171", "bonds_angstrom": {"O145": 1.783, "O151": 1.87, "As103": 2.394, "As100": 2.421}, "bond_angles_degrees": [92.5, 95.8, 100.4, 110.5, 125.2, 128.8], "iao_charge": 0.8, "iao_charge_in_the_clean_stack": 1.11}, {"atom": "Ga96", "bonds_angstrom": {"As88": 2.402, "As104": 2.41, "As87": 2.452}, "bond_angles_degrees": [112.2, 118.9, 127.6], "iao_charge": 0.18, "iao_charge_in_the_clean_stack": 0.07}, {"atom": "As103", "bonds_angstrom": {"Al171": 2.394, "Al180": 2.432, "Al114": 2.434, "In95": 2.625}, "bond_angles_degrees": [71.5, 101.7, 109.3, 109.4, 113.0, 133.4], "iao_charge": -0.45, "iao_charge_in_the_clean_stack": -0.18}, {"atom": "As100", "bonds_angstrom": {"Al171": 2.421, "Ga92": 2.447, "In93": 2.621}, "bond_angles_degrees": [97.1, 106.0, 121.1], "iao_charge": -0.34, "iao_charge_in_the_clean_stack": -0.14}, {"atom": "O191", "bonds_angstrom": {"Al210": 1.692, "Al114": 1.704}, "bond_angles_degrees": [137.4], "iao_charge": -0.95, "iao_charge_in_the_clean_stack": -0.89}], "distances_across_the_defect_angstrom": {"Al180–Al171": 2.82, "Al180–Al114": 3.77, "Al114–Al171": 4.03}, "new_bonds_angstrom": {"As100–Al171": 2.42, "As103–Al114": 2.43, "As103–Al180": 2.43, "Al119–O228": 2.27, "O137–Al138": 2.16}, "broken_bonds_angstrom": {"Ga96–As103": 4.53, "As100–As103": 4.34, "Al171–O191": 3.95}, "largest_move_of_a_host_atom_angstrom": {"within 5 Å": 2.17, "beyond": 0.57}, "included_correction_for_periodic_images_eV": -0.02}], "passivated_in_HSE06": [{"charge": "0", "net_spin_moment_mu_B": 0, "atoms": [{"atom": "F248", "bonds_angstrom": {"Al180": 1.718, "Al171": 2.071}, "bond_angles_degrees": [90.5], "iao_charge": -0.53}, {"atom": "F249", "bonds_angstrom": {"Al171": 1.806, "Al157": 1.829}, "bond_angles_degrees": [150.4], "iao_charge": -0.49}, {"atom": "Al180", "bonds_angstrom": {"F248": 1.718, "O128": 1.739, "O151": 1.767, "O154": 1.79}, "bond_angles_degrees": [90.0, 101.2, 113.7, 115.2, 116.3, 116.6], "iao_charge": 1.42, "iao_charge_in_the_clean_stack": 1.36}, {"atom": "Al114", "bonds_angstrom": {"O191": 1.694, "O132": 1.819, "O198": 1.848, "As102": 2.533}, "bond_angles_degrees": [82.4, 88.3, 110.6, 121.1, 121.6, 123.7], "iao_charge": 1.16, "iao_charge_in_the_clean_stack": 1.11}, {"atom": "Al171", "bonds_angstrom": {"O145": 1.783, "F249": 1.806, "O151": 1.817, "F248": 2.071, "As103": 2.435}, "iao_charge": 1.14, "iao_charge_in_the_clean_stack": 1.11}, {"atom": "O110", "bonds_angstrom": {"Al189": 1.777, "Al196": 1.835, "Al122": 1.957}, "bond_angles_degrees": [100.0, 108.2, 132.5], "iao_charge": -0.87, "iao_charge_in_the_clean_stack": -0.91}, {"atom": "Al194", "bonds_angstrom": {"O206": 1.701, "O181": 1.767, "O187": 1.834, "O221": 1.882}, "bond_angles_degrees": [86.8, 97.5, 103.9, 105.2, 120.9, 131.0], "iao_charge": 1.32, "iao_charge_in_the_clean_stack": 1.32}, {"atom": "O143", "bonds_angstrom": {"Al189": 1.747, "Al158": 1.807, "Al230": 1.862}, "bond_angles_degrees": [103.8, 119.1, 120.6], "iao_charge": -0.89, "iao_charge_in_the_clean_stack": -0.91}], "distances_across_the_defect_angstrom": {"Al180–Al171": 2.7, "Al114–Al171": 3.91, "Al180–Al114": 4.64}, "new_bonds_angstrom": {"O110–Al122": 1.96, "Al114–O198": 1.85, "Al119–O228": 2.03, "O143–Al230": 1.86, "Al157–F249": 1.83, "Al166–O209": 1.87, "O167–Al173": 2.22, "Al171–F248": 2.07, "Al171–F249": 1.81, "Al180–F248": 1.72}, "broken_bonds_angstrom": {"O110–Al194": 2.46, "O143–Al166": 2.94, "Al171–O191": 3.41}, "largest_move_of_a_host_atom_angstrom": {"within 5 Å": 1.02, "beyond": 0.88}, "included_correction_for_periodic_images_eV": 0.0, "near_atoms_angstrom": {"F248": [-0.63, -0.52, -0.54], "F249": [0.57, 0.99, 1.09], "Al171": [-0.39, 1.53, -0.34], "Al180": [-1.75, -0.53, 0.76], "O151": [-1.86, 1.23, 0.68], "O132": [1.67, -1.38, 1.08], "O154": [-0.74, -1.19, 2.08], "Al157": [0.99, -0.28, 2.34], "Al114": [2.78, -0.77, -0.23], "O191": [2.96, 0.91, -0.12], "As103": [-0.22, 1.52, -2.77], "O145": [0.03, 3.25, -0.14], "O128": [-3.25, -1.34, 0.44], "O148": [-0.71, -3.64, 0.41], "O168": [2.56, 0.75, 2.65], "Al210": [3.24, 1.79, 1.31], "O137": [0.25, 0.78, 3.86], "In95": [-1.3, -0.7, -3.77], "Al158": [2.41, -2.94, 1.48], "O243": [2.37, 3.4, 1.51], "O198": [3.97, -1.93, 0.58], "As102": [3.18, -1.99, -2.41], "Al225": [1.5, 4.21, 0.19], "Al192": [1.98, 1.29, 4.22], "O143": [3.76, -3.05, 2.67], "Al230": [4.8, -1.55, 2.31], "O221": [-3.63, -3.03, 4.26], "Al189": [4.55, -4.58, 2.97], "O187": [-5.53, -4.33, 3.16], "O110": [4.42, -4.86, 4.72], "Al122": [2.95, -4.61, 6.0], "Al194": [-5.16, -3.91, 4.9], "Al196": [4.85, 5.14, 5.06], "O206": [-5.87, -2.78, 5.96], "O181": [-4.33, -5.07, 5.95]}}], "higher_forms_with_the_passivant": {"charge 0": {"r²SCAN": [{"eV_higher": 0.65, "net_spin_moment_mu_B": 0, "new_bonds_angstrom": {"Al119–O228": 2.17, "Al157–F249": 1.85, "Al171–F248": 2.17, "Al171–F249": 1.82, "Al180–F248": 1.73}, "broken_bonds_angstrom": {"Al171–O191": 3.24}}, {"eV_higher": 0.7, "net_spin_moment_mu_B": 0, "new_bonds_angstrom": {"Al114–F248": 1.96, "Al157–F249": 1.82, "Al171–F249": 1.85, "Al180–F248": 1.85}}, {"eV_higher": 1.13, "net_spin_moment_mu_B": 0, "new_bonds_angstrom": {"O110–Al122": 2.24, "Al114–F248": 1.89, "O139–Al158": 2.16, "Al155–O247": 1.88, "Al166–O209": 2.01, "Al180–F248": 1.81, "Al225–F249": 1.7}, "broken_bonds_angstrom": {"Al155–O164": 3.25, "Al184–O214": 2.74}}, {"eV_higher": 1.41, "net_spin_moment_mu_B": 0, "new_bonds_angstrom": {"Al114–F248": 1.92, "Al114–F249": 1.82, "Al180–F248": 1.77, "Al236–F249": 1.94}}]}}, "run_times": ["r²SCAN relaxation in our DFT code, 28 runs (246 to 248 atoms): 140 to 942 s each on 16 vCPUs (AMD EPYC).", "search of the defect's forms with the learned potential PET-MAD, 6 runs (246 to 248 atoms): 146 to 944 s each on 16 vCPUs (AMD EPYC, Intel Xeon).", "r²SCAN single point with a search for lower states in our DFT code, 3 runs (246 to 248 atoms): 108 to 140 s each on 32 vCPUs (AMD EPYC).", "r²SCAN rough single points on the proposed forms in our DFT code, 20 runs (246 to 248 atoms): 31 to 281 s each on 16 vCPUs (AMD EPYC, AMD EPYC 9755, Intel Xeon, Intel Xeon Platinum 8488C).", "relaxations with a learned potential, and not DFT, 6 runs (246 to 248 atoms): 7 to 19 s each on one shared H100.", "HSE06 relaxation in our DFT code, 4 runs (246 to 248 atoms): 260 to 466 s each on 32 vCPUs (AMD EPYC, Intel Xeon).", "HSE06 single point with a search for lower states in our DFT code (247 atoms): 54 s on one H200.", "HSE06 single point with a search for lower states in our DFT code, 2 runs (246 to 248 atoms): 1,334 to 1,785 s each on 60 vCPUs (Intel Xeon).", "HISS single point with a search for lower states in our DFT code, 2 runs (246 to 247 atoms): 81 to 82 s each on one H200.", "TASK single point with a search for lower states in our DFT code, 2 runs (246 to 247 atoms): 102 to 144 s each on 32 vCPUs (AMD EPYC).", "r²SCAN relaxation in our DFT code, 11 runs (247 to 248 atoms): 15 to 28 s each on one H100.", "r²SCAN single point with a search for lower states in our DFT code (248 atoms): 18 s on one H100.", "HSE06 relaxation in our DFT code (248 atoms): 33 s on one H100.", "HSE06 single point with a search for lower states in our DFT code (248 atoms): 58 s on one H100.", "HISS single point with a search for lower states in our DFT code (248 atoms): 107 s on one H100."]}